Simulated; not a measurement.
{"formula": "Y2AuZn", "space_group": "P4/mmm", "property": "plasma frequency and Fermi velocity", "method": {"name": "r²SCAN", "program": "The DFT code and BoltzTraP2 26.3.1", "known_error": "In our tests on 28 metals, its plasma frequencies missed the measured ones by 13% in the median and were mostly too high, most of all in the magnets Fe and FeSn, at 1.7 and 2.6 times the measured."}, "notes": ["BoltzTraP2 interpolated the bands from 216 irreducible k-points. The sums over the Fermi surface are at 300 K, without spin–orbit coupling. The plasma frequency is Drude's, unscreened. All electrons are taken to have one mean free path λ, which isn't calculated. Correlations that make electrons heavier are left out."], "values": {"plasma_frequency_eV": 3.83, "rms_fermi_velocity_1e5_m_per_s": 4.73, "resistivity_times_mean_free_path_1e-16_ohm_m2": 16.6, "lowest_plasma_frequency_eV": 2.83, "highest_plasma_frequency_eV": 4.25, "resistivity_times_mean_free_path_along_best_axis_1e-16_ohm_m2": 13.6, "resistivity_times_mean_free_path_along_worst_axis_1e-16_ohm_m2": 30.1}, "structure": {"cell": {"a": 3.594, "c": 7.053}, "sites": [["Y", "2g", 0, 0, 0.2507], ["Au", "1c", 0.5, 0.5, 0], ["Zn", "1d", 0.5, 0.5, 0.5]], "relaxed_in": "r²SCAN", "starting_structure": "a calculated one from the Open Quantum Materials Database"}, "ground_state": {"method": "r²SCAN", "program": "dft", "energy_above_hull_meV_per_atom": 16, "magnetic_order": "none"}, "notes_on_the_results": {"notes": ["The plasma frequency is 4.25 eV in the ab plane and 2.83 along c, with a root mean square of 3.83. On their own k-mesh, these sums have 0.57 states per eV and atom at the Fermi level.", "The resistivity times λ is 13.6 × 10⁻¹⁶ Ω m² in the ab plane and 30.1 along c, with a harmonic mean of 16.6."]}, "run_times": {"this_property": ["r²SCAN single point with band energies, 3 runs (4 atoms, 486 k-points): from 9 s (bands at 90 k-points) to 12 s (bands at 320 k-points) on 4 vCPUs (AMD EPYC), summing to 32 s.", "BoltzTraP2, band interpolation and Boltzmann transport, 2 runs (4 atoms, 5 bands): 6 s (90 irreducible k-points) and 6 s (216 irreducible k-points) on 4 vCPUs (AMD EPYC).", "Together these used 2.9 vCPU-minutes."]}}